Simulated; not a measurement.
{"material": "amorphous SiO₂/largely crystalline HfO₂ with an oxide layer of 75% Gd and 25% Zr", "family": "dipole layers between amorphous silica and largely crystalline hafnia", "design": {"dopant": "Zr", "codopant": "Gd", "share": 75}, "added_cations_1e14_per_cm2": {"Gd": 5.44, "Zr": 1.81}, "method": "Learned potentials made this structure. NEP89 quenched the two films, and PET-MAD relaxed them, and then, with every mass set to 25 u, melted the middle of the stack at 5000 K, held it at 3200 K for 4.5 ps, cooled it to 1400 K in 9 ps and then to 100 K, and relaxed it. r²SCAN in VASP at 420 eV (PAW, Γ point, dipole correction) then relaxed it for up to 12 steps, towards 0.12 eV/Å. Atoms tagged 0 stayed where the potentials put them, and those tagged 2 moved as one body. A threshold shift is the vacuum step of a blank, which is the same stack with a layer of HfO₂, less this stack's. The learned potential is poor for open 4f shells, so it melted Y in place of Gd, and only the DFT relaxation tells the two apart. There Gd is trivalent, with its 4f electrons held in the core, so their levels are left out of the gap. Our DFT code has no PAW file of Eu, Gd or Yb with 4f in the core, so VASP calculated these cells. The undoped ones are our DFT code's.", "check_against_measurements": "This method missed its check: for six elements, differences between mean shifts were 0.32 V off, where 0.25 was allowed and predicting no change gives 0.44. That supports a large change's direction, and not its size. The other quantities are unchecked. Measured with Gd alone, in other stacks: about −0.35 V from a cap of unknown dose, though +0.11 V without the gate's silicon overlayer (Caraveo-Frescas et al., Applied Physics Letters, 2012). No measured shift was compared for Zr.", "limits": "There is no silicon channel, gate metal or fixed charge, and the layer was put at the interface by hand. The potentials have no explicit long-range electrostatics. PET-MAD's energies favour large dipoles more than r²SCAN's do, so it probably exaggerates differences between layers. The slab's free faces can set its gap. The melt's height is fixed by an assumed volume for each oxide, which the added thickness mostly repeats.", "note": "This is one small glass. Its step scatters from glass to glass by 0.6 to 1.2 V, depending on the layer, so only the mean of many is a prediction. A state's shares are of its weight inside VASP's PAW spheres, and another division would give other shares.", "zero_of_the_shifts": "The blank only adds HfO₂ to HfO₂, which should shift nothing, yet its vacuum step lies 0.26 ± 0.05 V from that of the stack with no layer, for an unknown cause. So the zero of these shifts is unsure by about that much, and those from the blank were mostly more negative than the measured ones. This layer's mean shift is negative from the blank and positive from the stack with no layer, so the calculation doesn't show which way it moves a threshold.", "threshold_shift_of_all_cells_V": {"mean": -0.244, "standard_error": 0.07, "cells": 128, "mean_from_the_stack_with_no_layer": 0.021}, "r2SCAN": {"vacuum_step_hafnia_less_silica_eV": -1.603, "slab_gap_eV": 3.529, "highest_filled_state_shares": {"Si": 0.0, "O": 0.96, "Hf": 0.0, "Gd": 0.03, "Zr": 0.0}, "lowest_empty_state_shares": {"Si": 0.0, "O": 0.14, "Hf": 0.86, "Gd": 0.0, "Zr": 0.0}, "threshold_shift_V": 0.198, "largest_force_left_eV_per_angstrom": 0.182, "dopants": {"Gd": {"effective_coordination_number": 5.02, "oxygen_bond_angstrom": 2.263, "share_of_its_oxygens_on_Si": 0.71, "share_of_its_oxygens_on_Hf": 0.21}, "Zr": {"effective_coordination_number": 5.36, "oxygen_bond_angstrom": 2.091, "share_of_its_oxygens_on_Si": 0.3, "share_of_its_oxygens_on_Hf": 0.4}}, "Si_O_Si_bridges": 39, "oxygens_on_one_Si": 18, "O_O_bonds": 0}, "structure_from_the_learned_potentials": {"cell_angstrom": [10.5, 10.5, 29.0], "elements": "Si O Si O O Si Si O Si O O O O Si O Si O O O O Si O Si O O Si Si Si O O O O Si O O Si O O O Si O O O Si O Si O O O O O O O Si Si O O O O O O O Si Si Si O Si O O Si O O O Hf O O O Hf Hf O Hf O O O O O O O O O O Hf O O O Hf O O O Hf O O O O O Hf O O O Hf O Hf O Hf Hf O Hf O O O O O Hf Hf O Hf Hf O O O Hf O Hf Hf O O Hf O O O Hf O Hf Hf O Gd O O O Zr O Gd O O O Gd O O O O Gd Gd O Gd Zr", "tags": "000011000110111111111010000111101010110101001101010011001110000000001100122111212212122122211111112122112221221221221211122211112212211221222111111111111111111111111", "positions_angstrom": [[4.75, 7.036, 8.674], [2.42, 5.132, 5.928], [0.911, 1.338, 6.193], [9.968, 1.146, 5.424], [5.126, 2.8, 11.71], [7.448, 5.735, 9.403], [4.015, 5.354, 6.306], [6.361, 6.863, 8.884], [9.177, 10.267, 5.857], [8.399, 6.543, 10.482], [6.266, 0.219, 12.316], [8.077, 5.046, 8.026], [0.497, 3.789, 12.837], [2.028, 10.336, 12.337], [6.8, 4.572, 10.275], [8.724, 7.387, 11.841], [1.865, 1.475, 12.513], [10.252, 7.031, 12.199], [4.494, 0.385, 9.119], [2.155, 9.188, 9.133], [1.819, 2.998, 9.494], [4.184, 5.686, 7.914], [3.042, 10.466, 9.678], [8.884, 2.545, 8.138], [4.571, 6.675, 5.517], [6.017, 2.934, 6.28], [1.333, 4.062, 6.521], [6.304, 1.669, 11.614], [10.156, 8.414, 9.6], [8.798, 0.944, 15.508], [3.276, 10.091, 11.288], [9.097, 10.41, 7.497], [0.605, 4.246, 14.461], [2.568, 8.235, 5.537], [2.283, 9.353, 13.577], [8.727, 3.839, 7.165], [0.721, 9.771, 11.554], [6.708, 1.429, 9.991], [7.56, 3.459, 6.076], [9.028, 2.461, 16.088], [10.188, 4.301, 6.528], [9.329, 2.378, 17.705], [1.618, 2.688, 5.687], [0.97, 7.788, 8.889], [1.335, 6.379, 9.421], [9.932, 9.626, 10.619], [4.386, 8.223, 7.613], [2.154, 3.963, 14.822], [6.209, 0.022, 7.532], [9.638, 0.53, 9.863], [0.701, 8.116, 7.355], [10.209, 9.089, 5.336], [0.449, 2.894, 10.463], [0.492, 2.314, 12.047], [6.171, 10.5, 5.902], [0.667, 1.459, 7.792], [5.647, 8.066, 14.064], [2.36, 1.469, 9.571], [4.169, 7.036, 10.167], [5.818, 1.536, 5.441], [7.659, 10.104, 5.327], [1.819, 3.884, 8.043], [4.148, 8.184, 5.991], [5.887, 1.155, 8.642], [1.2, 8.951, 6.05], [4.926, 4.071, 5.888], [9.696, 1.158, 8.383], [5.078, 9.391, 5.401], [7.797, 6.957, 13.121], [6.909, 7.232, 14.556], [1.77, 10.483, 6.062], [5.759, 2.565, 7.851], [3.906, 7.725, 20.08], [4.169, 2.497, 23.249], [0.168, 9.5, 21.661], [6.655, 4.003, 20.102], [1.719, 2.57, 18.014], [4.861, 9.38, 19.509], [6.835, 7.746, 22.146], [1.029, 8.031, 16.084], [4.171, 5.995, 23.248], [3.026, 0.747, 23.671], [9.292, 1.052, 19.846], [5.468, 7.745, 23.619], [3.174, 9.214, 18.161], [0.171, 5.999, 21.66], [5.419, 9.499, 21.662], [6.544, 5.691, 15.007], [0.216, 4.246, 23.615], [7.945, 2.496, 21.857], [7.947, 5.997, 21.855], [3.538, 2.729, 15.336], [6.498, 7.662, 19.971], [8.667, 9.054, 11.546], [4.009, 4.299, 19.656], [4.994, 6.174, 19.572], [6.31, 2.762, 17.975], [1.357, 0.703, 19.985], [8.275, 4.247, 23.668], [2.526, 4.482, 18.25], [5.416, 2.498, 21.662], [3.027, 7.748, 23.67], [9.354, 3.908, 19.768], [0.748, 7.815, 19.629], [0.166, 2.496, 21.658], [9.42, 2.496, 23.245], [3.024, 4.247, 23.673], [4.023, 0.883, 19.244], [5.466, 4.246, 23.618], [9.423, 9.496, 23.249], [6.598, 1.075, 20.027], [9.42, 5.996, 23.246], [0.219, 0.748, 23.618], [10.216, 5.771, 19.565], [1.584, 4.247, 22.145], [2.697, 9.498, 21.858], [2.458, 0.578, 17.924], [5.419, 5.996, 21.661], [6.1, 5.912, 17.813], [4.022, 3.742, 16.972], [1.386, 4.222, 20.021], [8.277, 0.749, 23.673], [4.171, 9.497, 23.247], [6.834, 0.747, 22.147], [5.327, 3.289, 14.778], [10.198, 9.762, 19.551], [7.31, 7.686, 17.948], [5.894, 9.102, 17.93], [2.694, 2.498, 21.86], [2.698, 5.996, 21.858], [5.073, 2.555, 19.617], [5.467, 0.748, 23.62], [1.583, 0.746, 22.143], [6.103, 4.281, 16.486], [3.099, 1.007, 16.127], [7.946, 9.497, 21.865], [1.586, 7.747, 22.144], [0.651, 10.109, 17.782], [8.277, 7.744, 23.672], [0.218, 7.748, 23.617], [6.833, 4.247, 22.144], [0.91, 5.691, 17.935], [7.904, 2.523, 19.29], [0.316, 2.462, 19.493], [7.748, 7.891, 15.851], [4.677, 4.64, 10.528], [5.002, 5.632, 12.37], [8.703, 6.452, 18.697], [9.813, 9.056, 14.118], [0.848, 7.738, 13.968], [3.403, 6.301, 18.0], [1.227, 5.564, 11.408], [10.275, 3.158, 15.315], [2.625, 4.023, 10.446], [2.316, 6.792, 12.761], [9.625, 9.44, 16.204], [7.793, 3.464, 15.854], [7.474, 2.404, 12.524], [8.789, 9.099, 18.3], [0.268, 5.791, 14.55], [8.241, 0.318, 13.299], [6.491, 4.266, 13.124], [9.823, 1.372, 12.468], [4.253, 7.719, 12.415], [1.898, 7.67, 17.848]]}, "structure_after_r2SCAN": {"cell_angstrom": [10.5, 10.5, 29.0], "elements": "Si O Si O O Si Si O Si O O O O Si O Si O O O O Si O Si O O Si Si Si O O O O Si O O Si O O O Si O O O Si O Si O O O O O O O Si Si O O O O O O O Si Si Si O Si O O Si O O O Hf O O O Hf Hf O Hf O O O O O O O O O O Hf O O O Hf O O O Hf O O O O O Hf O O O Hf O Hf O Hf Hf O Hf O O O O O Hf Hf O Hf Hf O O O Hf O Hf Hf O O Hf O O O Hf O Hf Hf O Gd O O O Zr O Gd O O O Gd O O O O Gd Gd O Gd Zr", "tags": "000011000110111111111010000111101010110101001101010011001110000000001100122111212212122122211111112122112221221221221211122211112212211221222111111111111111111111111", "positions_angstrom": [[4.75, 7.036, 8.674], [2.42, 5.132, 5.928], [0.911, 1.338, 6.193], [9.968, 1.146, 5.424], [5.077, 2.819, 11.583], [7.472, 5.745, 9.394], [4.015, 5.354, 6.306], [6.361, 6.863, 8.884], [9.177, 10.267, 5.857], [8.454, 6.577, 10.398], [6.1, 0.237, 12.244], [8.077, 5.046, 8.026], [0.431, 3.787, 12.752], [2.002, 10.368, 12.313], [6.859, 4.615, 10.346], [8.748, 7.398, 11.769], [1.816, 1.505, 12.467], [10.268, 7.058, 12.142], [4.496, 0.393, 9.122], [2.155, 9.176, 9.12], [1.791, 2.974, 9.472], [4.184, 5.686, 7.914], [3.036, 10.461, 9.653], [8.884, 2.545, 8.138], [4.571, 6.675, 5.517], [6.017, 2.934, 6.28], [1.333, 4.062, 6.521], [6.232, 1.68, 11.547], [10.161, 8.427, 9.587], [8.751, 1.028, 15.359], [3.25, 10.1, 11.269], [9.097, 10.41, 7.497], [0.628, 4.262, 14.356], [2.568, 8.235, 5.537], [2.26, 9.421, 13.572], [8.727, 3.839, 7.165], [0.71, 9.772, 11.532], [6.735, 1.421, 9.966], [7.56, 3.459, 6.076], [9.028, 2.537, 15.921], [10.188, 4.301, 6.528], [9.3, 2.447, 17.536], [1.618, 2.688, 5.687], [0.97, 7.788, 8.889], [1.317, 6.362, 9.391], [9.92, 9.637, 10.6], [4.386, 8.223, 7.613], [2.205, 4.033, 14.637], [6.209, 0.022, 7.532], [9.622, 0.533, 9.855], [0.701, 8.116, 7.355], [10.209, 9.089, 5.336], [0.403, 2.851, 10.397], [0.422, 2.303, 11.984], [6.171, 10.5, 5.902], [0.667, 1.459, 7.792], [5.729, 8.194, 13.933], [2.352, 1.454, 9.542], [4.114, 7.082, 10.129], [5.818, 1.536, 5.441], [7.659, 10.104, 5.327], [1.819, 3.884, 8.043], [4.148, 8.184, 5.991], [5.887, 1.155, 8.642], [1.2, 8.951, 6.05], [4.926, 4.071, 5.888], [9.696, 1.158, 8.383], [5.078, 9.391, 5.401], [7.788, 6.896, 12.997], [6.922, 7.274, 14.422], [1.77, 10.483, 6.062], [5.759, 2.565, 7.851], [3.772, 7.776, 19.646], [4.046, 2.576, 22.956], [0.046, 9.58, 21.368], [6.558, 4.078, 19.829], [1.672, 2.63, 17.743], [4.787, 9.464, 19.188], [6.712, 7.826, 21.854], [1.026, 8.082, 15.995], [4.048, 6.075, 22.955], [2.903, 0.827, 23.378], [9.231, 1.113, 19.627], [5.345, 7.825, 23.326], [3.165, 9.342, 17.813], [0.048, 6.078, 21.368], [5.296, 9.579, 21.37], [6.495, 5.762, 14.859], [0.093, 4.326, 23.323], [7.822, 2.576, 21.565], [7.824, 6.076, 21.563], [3.598, 2.769, 15.051], [6.374, 7.736, 19.705], [8.632, 9.056, 11.487], [3.935, 4.35, 19.38], [4.918, 6.206, 19.272], [6.341, 2.811, 17.729], [1.302, 0.803, 19.736], [8.152, 4.326, 23.376], [2.49, 4.499, 17.954], [5.293, 2.577, 21.369], [2.904, 7.827, 23.377], [9.295, 3.996, 19.52], [0.751, 7.889, 19.434], [0.043, 2.575, 21.365], [9.298, 2.575, 22.952], [2.902, 4.327, 23.381], [3.966, 0.967, 18.942], [5.344, 4.325, 23.325], [9.3, 9.575, 22.956], [6.505, 1.154, 19.769], [9.297, 6.075, 22.953], [0.096, 0.827, 23.325], [10.188, 5.824, 19.291], [1.461, 4.326, 21.852], [2.574, 9.577, 21.566], [2.421, 0.674, 17.609], [5.296, 6.076, 21.368], [6.088, 5.969, 17.598], [4.037, 3.701, 16.754], [1.323, 4.275, 19.737], [8.154, 0.828, 23.38], [4.048, 9.577, 22.955], [6.711, 0.826, 21.854], [5.393, 3.35, 14.587], [10.162, 9.859, 19.312], [7.263, 7.756, 17.758], [5.889, 9.22, 17.668], [2.571, 2.577, 21.567], [2.575, 6.075, 21.566], [5.022, 2.626, 19.302], [5.344, 0.828, 23.327], [1.46, 0.826, 21.851], [6.112, 4.32, 16.274], [3.107, 1.076, 15.836], [7.823, 9.577, 21.572], [1.463, 7.826, 21.852], [0.585, 10.288, 17.557], [8.154, 7.824, 23.38], [0.095, 7.828, 23.324], [6.71, 4.326, 21.852], [0.917, 5.757, 17.707], [7.863, 2.59, 19.097], [0.261, 2.528, 19.217], [7.758, 7.919, 15.704], [4.651, 4.647, 10.405], [4.964, 5.671, 12.255], [8.686, 6.54, 18.455], [9.775, 9.043, 13.988], [0.85, 7.782, 13.918], [3.429, 6.272, 17.652], [1.284, 5.581, 11.41], [10.36, 3.159, 15.237], [2.598, 3.97, 10.454], [2.339, 6.885, 12.739], [9.591, 9.517, 16.062], [7.854, 3.602, 15.651], [7.415, 2.379, 12.456], [8.733, 9.152, 18.151], [0.271, 5.8, 14.442], [8.111, 0.298, 13.227], [6.596, 4.396, 12.921], [9.766, 1.35, 12.423], [4.274, 7.833, 12.325], [1.99, 7.699, 17.721]]}, "run_times": ["melt and quench of 2 cells with the learned potential PET-MAD, 64 runs (165 atoms): 2,067 to 12,737 s each on 4 vCPUs (AMD EPYC, Intel Xeon).", "r²SCAN relaxation in VASP, 128 runs (165 atoms): 1,001 to 4,158 s each on 16 vCPUs (AMD EPYC, Intel Xeon).", "HSE06 single point in VASP, 4 runs (165 atoms): 1,374 to 1,859 s each on 16 vCPUs (AMD EPYC, Intel Xeon)."]}